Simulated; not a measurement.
{"formula": "Na4PbPd3O8", "space_group": "C2/m", "property": "Bader charges", "method": {"name": "r²SCAN, with Bader's analysis of the density", "program": "our DFT code", "known_error": "In our tests on over 100 crystals, our DFT code's and VASP's mean charges of an element differed by 0.01 e in the median, and by about 0.3 e at most, in perchlorates, where our DFT code's match a calculation with all the electrons."}, "notes": ["Sites are numbered by element in the order of the structure's list, and are given only where an element's atoms differ by 0.05 e or more.", "A Bader charge is not an oxidation state: in a salt it's usually smaller, and in an alloy it also counts how the atoms share the space.", "Our own script averages the atoms' charges, and gives any maximum of the density on a bond between two like atoms of a non-metal or metalloid to those atoms.", "The values leave out spin–orbit coupling."], "caution": "The crystal's structure or ground state is in some doubt; see the notes after the results.", "structure": {"cell": {"a": 11.998, "b": 6.118, "c": 6.162, "beta": 117.15}, "sites": [["Na", "2a", 0, 0, 0], ["Na", "2b", 0, 0.5, 0], ["Na", "4f", 0.25, 0.25, 0.5], ["Pb", "2c", 0, 0, 0.5], ["Pd", "2d", 0, 0.5, 0.5], ["Pd", "4e", 0.25, 0.25, 0], ["O", "4i", 0.2093, 0, 0.7573], ["O", "4i", 0.3119, 0, 0.2497], ["O", "8j", 0.0359, 0.2637, 0.31]], "relaxed_in": "r²SCAN", "starting_structure": "a calculated one from the Alexandria database"}, "values": {"mean_charges_e": {"Na": 0.87, "Pb": 2.03, "Pd": 1.03, "O": -1.08}, "charges_of_unlike_sites_e": {"Pd1": 1.43, "Pd2": 0.83, "O1": -1.08, "O2": -0.96, "O3": -1.13}, "mean_basin_volumes_Å3": {"Na": 8.2, "Pb": 13.8, "Pd": 15.6, "O": 13.5}}, "ground_state": {"method": "r²SCAN", "program": "our DFT code", "energy_above_hull_meV_per_atom": 61, "magnetic_order": "none"}, "notes_on_the_results": {"notes": ["The remaining notes are on the crystal's structure and ground state.", "In our tests on compounds of Rh, Ir, Pd, Pt or Au with oxygen or a halogen, so narrow a gap in r²SCAN was typically 45 to 65% narrower than HSE06's, which may itself be too wide."]}, "run_times": {"this_property": ["Our DFT code, r²SCAN single point with Bader charges (16 atoms, 200 k-points): 5 s on 16 vCPUs (AMD EPYC)."]}}